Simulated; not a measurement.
{"formula": "Pt9ZnSn2", "space_group": "P4/mmm", "property": "optical response and colour of a metal", "method": {"name": "r²SCAN", "program": "dft", "known_error": "In our tests on 21 metals, its reflectance near 633 nm missed the measured one by 4 percentage points in the median, but by 19 to 28 in copper, TiN and AuAl₂, and in an earlier test by 38 in VN."}, "notes": ["The spectrum is that of independent particles, without local fields or spin–orbit coupling. The free electrons' damping isn't calculated, but taken as 0.1 eV. The transitions between bands are smeared by 0.1 eV, and their lifetimes, which would smooth peaks and dips, are left out.", "A reflectance is a flat surface's at normal incidence, and the colour is that of its mirror reflection in daylight. They and ε are means over polarisations. The film is free-standing and has that mean ε, and the sunlight is AM1.5G. The sphere is far smaller than the wavelength, and a value for a range is a mean over photon energy.", "The lowest plasmon is taken as the first energy at which ε₁ rises through zero with an ε₂ under 2, or under 5 if that zero is sharp. The strongest peak of energy loss can lie far higher. Over 8 eV ε₁ often grazes zero, so the plasmon can be many eV wide, and another zero could have counted. Its energy hasn't been tested against measurement."], "values": {"unscreened_plasma_energy_of_free_electrons_eV": 2.81, "least_unscreened_plasma_energy_over_polarisations_eV": 2.05, "polarisation_of_plasmon_and_onset": "across c", "lowest_plasmon_eV": 22.72, "interband_onset_eV": null, "reflectance_percent": {"450 nm": 60, "550 nm": 67, "633 nm": 64, "650 nm": 63}, "permittivity_at_633_nm": {"ε1": 5.7, "ε2": 43}, "interband_ε2": {"0.5 eV": 28, "0.75 eV": 24, "1 eV": 31, "1.25 eV": 33, "1.5 eV": 40, "2 eV": 43, "3 eV": 18, "5 eV": 7.3}, "colour_CIELAB": {"L*": 85, "a*": -5, "b*": 5, "C*": 7}, "sunlight_absorbed_by_an_opaque_piece_percent": 39, "daylight_through_a_10_nm_film_percent": 10, "width_of_hyperbolic_range_eV": 0.0, "absorption_of_a_small_sphere_in_water_um2_per_um3": {"400 to 700 nm": 10, "700 to 1350 nm": 2.4}, "mean_interband_ε2_from_800_to_2500_nm": 31}, "structure": {"cell": {"a": 3.983, "c": 11.934}, "sites": [["Pt", "1a", 0, 0, 0], ["Pt", "2e", 0, 0.5, 0.5], ["Pt", "2g", 0, 0, 0.331], ["Pt", "4i", 0, 0.5, 0.1584], ["Zn", "1c", 0.5, 0.5, 0], ["Sn", "2h", 0.5, 0.5, 0.326]], "relaxed_in": "r²SCAN", "starting_structure": "a calculated one from the Alexandria database"}, "ground_state": {"method": "r²SCAN", "program": "dft", "energy_above_hull_meV_per_atom": 0, "magnetic_order": "none"}, "notes_on_the_results": {"notes": ["The free electrons' plasma energy is 2.81 eV (3.1 across c and 2.1 along c). The plasmon is given for light polarised across c, where the crystal conducts best. That polarisation's ε₁ first rises through zero at 0.50 eV, but with an ε₂ of 28 that is too damped to count as a plasmon. The lowest zero that is sharp, or has little loss, is the plasmon at 22.72 eV.", "Up to 8 eV, the mean ε₂ of the transitions between bands has a local peak of 46 at 1.8 eV. For light polarised across c, the ε₂ of the transitions between bands is already over 1 at 0.3 eV, the lowest energy that is looked at, so no onset is given. A clear window, in which it stays under 1 just above the plasmon, is looked for only where the plasmon lies under 5 eV.", "At 633 nm, depending on the polarisation, it reflects 63% across c and 65% along c, a contrast of 2 points.", "The absorption of a small sphere of it in water has no strong, clear peak between 0.5 and 5 eV, but rises to 68 μm² per μm³ by 5 eV. The sphere's plasmon needs ε₁ near −3.5 and a small ε₂.", "From 6.54 eV to 7.03 eV, ε₁ is negative for one polarisation and positive for another, and that is the widest of several such stretches. But to count as hyperbolic it has to be larger in size than ε₂ in both, and no such range is 0.05 eV wide. Within that stretch it comes nearest at 6.63 eV, where ε is 0.39 + 6.9i across c and −0.41 + 7.2i along c.", "The remaining notes are on the crystal's structure and ground state.", "Spin–orbit coupling takes the ground state's density of states at the Fermi level from 0.58 to 0.44 per eV per atom."]}, "run_times": {"this_property": ["r²SCAN single point with independent-particle optics (12 atoms, 324 k-points, 162-point k-mesh for the optics, 205 bands, k·p interpolation between the k-points): 2.4 min on 4 vCPUs (AMD EPYC)."]}}